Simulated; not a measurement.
{"formula": "NaLaCu2P2", "space_group": "P-3m1", "property": "band gap", "method": {"name": "HSE06, without phonons or spin–orbit coupling", "program": "dft", "known_error": "In our tests HSE06 closed several narrow gaps, of up to 0.3 eV, and an optical one of 0.75 eV. A zero can also be false where the real crystal has a lower symmetry."}, "structure": {"cell": {"a": 4.057, "c": 8.028}, "sites": [["Na", "1a", 0, 0, 0], ["La", "1b", 0, 0, 0.5], ["Cu", "2d", "1/3", "2/3", 0.2388], ["P", "2d", "1/3", "2/3", 0.7426]], "relaxed_in": "r²SCAN", "starting_structure": "a calculated one, made by putting other elements into a structure from the Materials Project or the Crystallography Open Database and relaxing it with the learned potential PET-OMat"}, "values": {"band_gap_eV": 0.0}, "ground_state": {"method": "r²SCAN", "program": "dft", "energy_above_hull_meV_per_atom": 0, "band_gap_eV": 0.0, "magnetic_order": "none"}, "notes_on_the_results": {"notes": ["The valence and conduction bands overlap, by at least 0.32 eV."]}, "run_times": {"this_property": ["HSE06 single point with band energies (6 atoms, 196 k-points, bands at 1 k-point): 20 s on 16 vCPUs (Intel Xeon)."]}}